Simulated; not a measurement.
{"formula": "FeAs2", "space_group": "Pnnm", "property": "point defect", "of": {"defect": "O on As's site"}, "method": {"name": "DD-RSH-CAM supercell at one k-point, with the atoms held where r²SCAN left them after a search in PBEsol, and corrected for its size", "program": "VASP 6.6.1, with our DFT code for the band gap and the permittivities, and pydefect 0.10.1 for the correction", "known_error": "Seventeen donors' levels were 0.19 eV from measured ones on average, but the six deeper than 0.1 eV were 0.4 off and the worst 1.7."}, "notes": ["Charges from +1 to −1 were calculated, in a supercell of 48 atoms whose images lie 9.8 Å apart. There, at one mean-value k-point, away from Γ, VASP relaxed 13 defect structures with PBEsol, and then, with r²SCAN, the best at each charge that the defect held. A relaxation stops, often at its first step in the second functional, once it is predicted to gain under 4 meV more in the first or 8 meV in the second, and that gain is counted. One that runs out of steps may have up to 50 meV left. The size correction (after Kumagai and Oba) uses a static permittivity of 31 to 42 by axis.", "VASP then ran DD-RSH-CAM on three of the defect's structures and on the perfect cell, with the atoms held. Those are the states that were stable in r²SCAN or might become so, and the hybrid hasn't tested any other charge. The valence-band top is the perfect cell's highest level, moved by r²SCAN's step from its k-point to the true top, and the gap of 1.6 eV is DD-RSH-CAM's by our DFT code. DD-RSH-CAM's share of exact exchange falls from 100% at short range to 5% at long range, which is the inverse of the crystal's electronic permittivity, and is half way between at 0.3 Å. Where a band edge is made of d levels whose shell isn't full, DD-RSH-CAM's gap can be far too wide: by 1 to 3 eV in the monoxides from MnO to NiO (Liu et al., 2020, J. Phys.: Condens. Matter 32, 015502). In our tests it is 0.7 eV too wide in TiO₂, whose shell is empty, and in LiCoO₂, whose cobalt has no moment, it is 6.5 eV where HSE06 gives 4.2.", "Each charge's spin was chosen at a k-point that splits degenerate levels, and in PBEsol unless another came close there, so a higher one may be the true one. Only the nearest neighbours are listed, so longer bonds may be left out."], "caution": "Some of these results are doubtful; see the notes after them.", "values": {"host_band_gap_eV": 1.57}, "structure": {"cell": {"a": 5.25, "b": 5.966, "c": 2.873}, "sites": [["Fe", "2a", 0, 0, 0], ["As", "4g", 0.1787, 0.363, 0]], "relaxed_in": "r²SCAN", "starting_structure": "a measured one from the Crystallography Open Database"}, "ground_state": {"method": "r²SCAN", "program": "our DFT code", "energy_above_hull_meV_per_atom": 0, "magnetic_order": "none"}, "notes_on_the_results": {"notes": ["A carrier is widely spread in the hybrid. In so small a cell its exchange with itself and the size correction then make its level too deep, so that isn't settled.", "As the Fermi level rises through the gap, the defect's charge seems to go from +1 to 0. (+1/0) isn't settled, and came out 1.44 eV above the valence-band top and 0.13 eV below the conduction-band bottom. No negative state was found to be stable in the gap.", "Counting from the valence-band top, the study from r²SCAN's energies, in HSE06's gap of 1.3 eV, has (+1/0) at 0.92 eV. That puts (+1/0) 0.39 eV below HSE06's conduction-band bottom.", "At a charge of +1, with two unpaired electrons, it has 2 Fe at 1.79 to 1.93 Å and 2 As at 2.85 to 2.96 Å, where As had 3 Fe at 2.36 Å and 3 As at 2.49 to 2.87 Å (of which 1 Fe is now 2.74 Å away and 1 As is now 2.92 Å away), and lies 0.4 Å off the site. At a charge of 0, with three unpaired electrons, it has 2 Fe at 1.92 Å and 3 As at 2.56 to 2.88 Å, where As had 3 Fe at 2.36 Å and 3 As at 2.49 to 2.87 Å (of which 1 Fe is now 2.72 Å away), and lies 0.4 Å off the site.", "At a charge of +1, DD-RSH-CAM leaves a force of 2.0 eV/Å, net of any in the perfect cell, on an atom, so that state might gain up to some tenths of an eV by relaxing. At a charge of 0 a carrier has a wide orbital, which in so small a cell gains up to 0.10 eV too much by exchange with itself, so it may be bound that much less.", "At a charge of +1 and 0 the host's own atoms have taken moments in the hybrid, which the runs without spin lack. That can make it far too stable, so these levels and energies can't be trusted.", "In r²SCAN another spin lay about as low at a charge of 0. The hybrid wasn't run with that spin, so such a charge may be more stable than it seems here.", "The remaining notes are on the crystal's structure and ground state.", "At its size, the gap in r²SCAN is typically 20 to 40% too narrow, by our tests, and can be under half the real one."]}, "run_times": {"this_property": ["Our DFT code, r²SCAN DFPT permittivity and Born charges with their ground state (6 atoms, 440 k-points, further k-points of its own for the field's response): 27 s on 16 vCPUs (AMD EPYC).", "Our DFT code, RPA@r²SCAN dielectric matrix at one q-point with its ground state (6 atoms, 4 k-points, 808 empty bands, 150 eV screening cutoff): 12 s on 4 vCPUs (AMD EPYC).", "Our DFT code, DD-RSH-CAM single point (6 atoms, 250 k-points): 65 s on 16 vCPUs (AMD EPYC).", "Our DFT code, DD-RSH-CAM's screened stand-in single point with band energies (6 atoms, 250 k-points, bands at 5 k-points): 91 s on 16 vCPUs (Intel Xeon).", "Our DFT code, r²SCAN single point (6 atoms, 108 k-points): 5 s on 4 vCPUs (AMD EPYC).", "Our DFT code, HSE06 single point with band energies (6 atoms, 250 k-points, bands at 5 k-points): 1.9 min on 16 vCPUs (AMD EPYC).", "Our DFT code, r²SCAN single point with band energies (6 atoms, 250 k-points, bands at 4 k-points): 8 s on 4 vCPUs (AMD EPYC).", "Our DFT code, r²SCAN DFPT Γ-point phonons, permittivity and Born charges with their ground state (6 atoms, 440 k-points, further k-points of its own for the field's response): 33 s on 16 vCPUs (AMD EPYC).", "pydefect, finite-size charge corrections, 14 runs: 2 to 3 s each on 4 vCPUs (AMD EPYC), summing to 32 s.", "Its runs, timed or not, include those on the perfect crystal, and the semilocal search for the defect's structures."]}}